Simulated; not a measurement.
{"material": "Ag(111) on Sn-ended Zr₂SnC(0001) (211 MAX structure)", "family": "metal films on conducting carbides and nitrides", "design": {"metal": "Ag(111)", "substrate": "Zr2SnC(0001):Sn"}, "interface": "Ag(111) on Sn-ended Zr₂SnC(0001) (211 MAX structure)", "metal_structure": "fcc", "model": "A clean film on a clean face, at 0 K. It is strained to a common cell with at least six of its atoms to a layer, and never to a smaller one or a multiple of that, even where the two lattices match, so it usually meets the face at many different sites. The work of adhesion is the work to part them, or twice the metal's surface energy if that is less. The contact angle follows from it by the Young–Dupré equation.", "method": "r²SCAN+rVV10 with PAW at 450 eV, in the DFT code. The learned potential PET-MAD searched for the face's reconstruction and the film's placing, and DFT relaxed the lowest that it found, with the ceramic's lower half held and the film's outer layers rigid. There is no dipole correction. Each material's crystal and surface energy, and an insulator's band edges, were calculated once beforehand, and aren't among this design's timed runs.", "check_against_measurements": {"summary": "The work of adhesion was compared with published wetting, mostly read at second hand (Samsonov 1980, Xiao 1996, Nicholas 1998, Frage 2002, and others). Nearly all is of liquid drops, whose works were divided by 0.78, the median ratio of the liquids' measured tensions to the calculated surface energies. Only six pairs on these crystals were scored, too few for a verdict. Changes between Ag, Cu, Co and Ni on TiN were 0.89 J/m² off, against 1.68 for predicting none. The one change of substrate was 2.7 J/m² off, against a single doubtful angle for Co on ZrN, so the least change is supported only for a change of metal. On TiN and TiC, Ag, Cu, Co and Sn came out 0.5 to 1.2 J/m² too high. Pairs that reacted in the laboratory or were disputed were left out, though some are allowed here, such as Co on TiC. The angle was not scored, and the height is unchecked. Those six are all on the rock salt structure. Two that were found later, Cu on Mo₂C and Ag on Ti₂SnC, were missed by 0.1 and 0.2 J/m². The second was calculated to wet fully, so its value is just twice silver's surface energy. The other structures are unchecked, as are films of Sb, Bi and compounds.", "properties": {"work of adhesion": {"bar": "missed, with an error in a change of 1.30 J/m² where at most 0.45 was allowed, on 4 independent changes where 8 were needed", "least_change_taken_as_resolved": "1.5 J/m²"}}}, "known_limit": "The work to part is the strained film's, while the metal's surface energy is the unstrained one. The contact angle, the cap on the work of adhesion and any interface energy therefore mix the two, and may be biased where the strain changes the film's area by over 5%, as it does in this cell. The size of that bias wasn't calculated.", "warnings": ["This face's ending names its highest atoms, or an ionic crystal's highest cation, which needn't make up its whole outer plane."], "work_of_adhesion_J_per_m2": 1.95, "work_to_part_J_per_m2": 1.95, "work_to_part_before_sides_relax_J_per_m2": 2.02, "work_to_part_by_PET_MAD_J_per_m2": 1.61, "given_back_as_sides_relax_J_per_m2": {"film": 0.02, "ceramic": 0.05}, "contact_angle_degrees": 55, "metal_surface_energy_J_per_m2": 1.24, "ceramic_surface_energy_mean_of_both_faces_J_per_m2": 2.14, "first_layer_above_highest_ceramic_atom_angstrom": 2.49, "first_layer_to_nearest_ceramic_atom": {"Ag–Sn": {"least_angstrom": 2.68, "mean_angstrom": 2.83, "film_atoms": 9, "film_atoms_near_the_least": 8, "near_means_within_angstrom": 0.35}, "Ag–Zr": {"least_angstrom": 4.78, "mean_angstrom": 5.11, "film_atoms": 9, "film_atoms_near_the_least": 7, "near_means_within_angstrom": 0.35}, "Ag–C": {"least_angstrom": 6.11, "mean_angstrom": 6.32, "film_atoms": 9, "film_atoms_near_the_least": 8, "near_means_within_angstrom": 0.35}}, "in_the_top_angstrom_of_a_cell_of_the_bare_face": "1 Sn", "area_angstrom2": 68.7, "film_principal_strains": [0.03, 0.03], "angle_as_laid_between_film_shortest_in_plane_bond_and_face_shortest_repeat_degrees": 19.1, "k_mesh": [3, 3, 1], "crystals": ["Zr₂SnC is indexed in P63/mmc, with a = 3.366 Å, c = 14.620 Å, as DFT relaxed it. It started from the Materials Project's entry mp-4613, which PET-MAD relaxed first."], "structure_relaxed_by_PET_MAD": {"cell_angstrom": [[-1.683, 8.744, 0.0], [-8.414, 2.915, 0.0], [0.0, 0.0, 32.775]], "elements": ["Sn", "Sn", "Sn", "Sn", "Sn", "Sn", "Sn", "Zr", "Zr", "Zr", "Zr", "Zr", "Zr", "Zr", "C", "C", "C", "C", "C", "C", "C", "Zr", "Zr", "Zr", "Zr", "Zr", "Zr", "Zr", "Sn", "Sn", "Sn", "Sn", "Sn", "Sn", "Sn", "Zr", "Zr", "Zr", "Zr", "Zr", "Zr", "Zr", "C", "C", "C", "C", "C", "C", "C", "Zr", "Zr", "Zr", "Zr", "Zr", "Zr", "Zr", "Ag", "Ag", "Ag", "Ag", "Ag", "Ag", "Ag", "Ag", "Ag", "Ag", "Ag", "Ag", "Ag", "Ag", "Ag", "Ag", "Ag", "Ag", "Ag", "Ag", "Ag", "Ag", "Ag", "Ag", "Ag", "Ag", "Ag", "Ag", "Ag", "Ag", "Ag", "Ag", "Ag", "Ag", "Ag", "Ag"], "positions_angstrom": [[-3.358, 3.812, 17.787], [-8.427, 6.804, 17.705], [-1.598, 0.965, 17.783], [-6.679, 3.949, 17.789], [-1.736, 6.73, 17.785], [-6.811, 9.736, 17.792], [-5.096, 6.885, 17.788], [-1.699, 4.852, 15.308], [-6.736, 7.784, 15.308], [-8.409, 4.852, 15.308], [-5.052, 4.867, 15.324], [-8.427, 10.685, 15.324], [-3.364, 1.937, 15.324], [-3.37, 7.772, 15.325], [-8.423, 8.746, 14.075], [-5.05, 8.747, 14.074], [-6.733, 5.833, 14.074], [-3.375, 5.831, 14.074], [-5.054, 2.915, 14.092], [-1.687, 2.91, 14.074], [-1.686, 8.739, 14.074], [-3.375, 3.886, 12.825], [-8.419, 6.803, 12.819], [-1.686, 0.972, 12.821], [-6.732, 3.886, 12.825], [-1.69, 6.802, 12.821], [-6.737, 9.722, 12.825], [-5.053, 6.805, 12.821], [-1.683, 4.858, 10.399], [-6.731, 7.772, 10.399], [-8.414, 4.858, 10.399], [-5.048, 4.858, 10.399], [-8.414, 10.687, 10.399], [-3.366, 1.943, 10.399], [-3.366, 7.772, 10.399], [-3.367, 3.89, 7.977], [-8.415, 6.805, 7.977], [-1.684, 0.976, 7.977], [-6.732, 3.89, 7.977], [-1.684, 6.805, 7.977], [-6.732, 9.72, 7.977], [-5.05, 6.805, 7.977], [-8.415, 8.748, 6.723], [-5.05, 8.748, 6.723], [-6.732, 5.834, 6.723], [-3.367, 5.834, 6.723], [-5.05, 2.919, 6.723], [-1.684, 2.919, 6.723], [-0.002, 0.004, 6.723], [-1.684, 4.862, 5.5], [-6.733, 7.777, 5.5], [-8.415, 4.862, 5.5], [-5.05, 4.862, 5.5], [-8.415, 10.691, 5.5], [-3.367, 1.947, 5.5], [-3.367, 7.777, 5.5], [-5.591, 5.779, 20.277], [-2.758, 4.843, 20.281], [-8.391, 6.766, 20.384], [-5.024, 2.884, 20.139], [-2.231, 1.925, 20.29], [-7.854, 3.865, 20.286], [-6.144, 8.682, 20.271], [-3.342, 7.744, 20.124], [-8.933, 9.686, 20.275], [-6.69, 7.091, 22.624], [-3.895, 6.135, 22.582], [-9.518, 8.077, 22.625], [-6.138, 4.166, 22.577], [-3.354, 3.206, 22.579], [-8.958, 5.133, 22.628], [-7.26, 10.016, 22.573], [-4.456, 9.019, 22.581], [-10.088, 10.974, 22.582], [-7.829, 8.384, 24.922], [-5.024, 7.413, 24.922], [-2.22, 6.441, 24.922], [-7.268, 5.47, 24.922], [-4.463, 4.498, 24.922], [-1.659, 3.527, 24.922], [-6.707, 2.555, 24.922], [-3.902, 1.584, 24.922], [-1.098, 0.612, 24.922], [-5.585, 5.794, 27.275], [-2.78, 4.822, 27.275], [-8.39, 6.765, 27.275], [-5.024, 2.879, 27.275], [-2.22, 1.907, 27.275], [-7.829, 3.85, 27.275], [-6.146, 8.708, 27.275], [-3.341, 7.737, 27.275], [-8.951, 9.68, 27.275]]}, "structure_relaxed_by_DFT": {"cell_angstrom": [[-1.683, 8.744, 0.0], [-8.414, 2.915, 0.0], [0.0, 0.0, 32.775]], "elements": ["Sn", "Sn", "Sn", "Sn", "Sn", "Sn", "Sn", "Zr", "Zr", "Zr", "Zr", "Zr", "Zr", "Zr", "C", "C", "C", "C", "C", "C", "C", "Zr", "Zr", "Zr", "Zr", "Zr", "Zr", "Zr", "Sn", "Sn", "Sn", "Sn", "Sn", "Sn", "Sn", "Zr", "Zr", "Zr", "Zr", "Zr", "Zr", "Zr", "C", "C", "C", "C", "C", "C", "C", "Zr", "Zr", "Zr", "Zr", "Zr", "Zr", "Zr", "Ag", "Ag", "Ag", "Ag", "Ag", "Ag", "Ag", "Ag", "Ag", "Ag", "Ag", "Ag", "Ag", "Ag", "Ag", "Ag", "Ag", "Ag", "Ag", "Ag", "Ag", "Ag", "Ag", "Ag", "Ag", "Ag", "Ag", "Ag", "Ag", "Ag", "Ag", "Ag", "Ag", "Ag", "Ag", "Ag"], "positions_angstrom": [[-3.378, 3.81, 17.764], [-8.416, 6.804, 17.721], [-1.582, 0.959, 17.757], [-6.654, 3.916, 17.766], [-1.734, 6.727, 17.756], [-6.787, 9.767, 17.768], [-5.084, 6.892, 17.758], [-1.691, 4.852, 15.301], [-6.73, 7.787, 15.302], [-8.4, 4.855, 15.301], [-5.046, 4.869, 15.31], [-8.419, 10.685, 15.31], [-3.356, 1.94, 15.31], [-3.363, 7.774, 15.314], [-8.417, 8.748, 14.064], [-5.045, 8.746, 14.062], [-6.725, 5.836, 14.063], [-3.364, 5.832, 14.062], [-5.046, 2.917, 14.074], [-1.679, 2.911, 14.063], [-1.68, 8.745, 14.062], [-3.365, 3.885, 12.802], [-8.412, 6.803, 12.804], [-1.68, 0.972, 12.803], [-6.725, 3.889, 12.802], [-1.682, 6.803, 12.803], [-6.731, 9.721, 12.802], [-5.045, 6.805, 12.803], [-1.683, 4.858, 10.399], [-6.731, 7.772, 10.399], [-8.414, 4.858, 10.399], [-5.048, 4.858, 10.399], [-8.414, 10.687, 10.399], [-3.366, 1.943, 10.399], [-3.366, 7.772, 10.399], [-3.367, 3.89, 7.977], [-8.415, 6.805, 7.977], [-1.684, 0.976, 7.977], [-6.732, 3.89, 7.977], [-1.684, 6.805, 7.977], [-6.732, 9.72, 7.977], [-5.05, 6.805, 7.977], [-8.415, 8.748, 6.723], [-5.05, 8.748, 6.723], [-6.732, 5.834, 6.723], [-3.367, 5.834, 6.723], [-5.05, 2.919, 6.723], [-1.684, 2.919, 6.723], [-0.002, 0.004, 6.723], [-1.684, 4.862, 5.5], [-6.733, 7.777, 5.5], [-8.415, 4.862, 5.5], [-5.05, 4.862, 5.5], [-8.415, 10.691, 5.5], [-3.367, 1.947, 5.5], [-3.367, 7.777, 5.5], [-5.601, 5.776, 20.266], [-2.757, 4.843, 20.272], [-8.391, 6.768, 20.4], [-5.021, 2.882, 20.185], [-2.225, 1.934, 20.28], [-7.852, 3.866, 20.277], [-6.141, 8.682, 20.262], [-3.339, 7.743, 20.097], [-8.924, 9.679, 20.267], [-6.69, 7.086, 22.589], [-3.901, 6.136, 22.541], [-9.516, 8.079, 22.591], [-6.145, 4.162, 22.547], [-3.353, 3.213, 22.548], [-8.961, 5.136, 22.594], [-7.254, 10.01, 22.544], [-4.451, 9.022, 22.542], [-10.088, 10.969, 22.542], [-7.829, 8.386, 24.862], [-5.024, 7.414, 24.862], [-2.22, 6.443, 24.862], [-7.268, 5.471, 24.862], [-4.463, 4.5, 24.862], [-1.659, 3.528, 24.862], [-6.707, 2.556, 24.862], [-3.902, 1.585, 24.862], [-1.098, 0.613, 24.862], [-5.585, 5.795, 27.215], [-2.781, 4.823, 27.215], [-8.39, 6.766, 27.215], [-5.024, 2.88, 27.215], [-2.22, 1.909, 27.215], [-7.829, 3.852, 27.215], [-6.146, 8.71, 27.215], [-3.342, 7.738, 27.215], [-8.951, 9.681, 27.215]]}, "run_times": ["search of a film's placings with PET-MAD (92 atoms): 33 s on 16 vCPUs (Intel Xeon).", "r²SCAN+rVV10 relaxation of a slab, 5 runs (36 to 92 atoms): 22 to 384 s each on 16 vCPUs (AMD EPYC, Intel Xeon)."]}